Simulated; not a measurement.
{"formula": "In3Al5O12", "space_group": "Ia-3d", "property": "spin–orbit splittings at the band edges", "method": {"name": "r²SCAN with spin–orbit coupling", "program": "dft", "known_error": "In our tests on 11 semiconductors with no atom heavier than tellurium, r²SCAN's split-off energies were typically 5% under the measured ones (in Carrier and Wei, arXiv:cond-mat/0403409), while its gaps are usually too narrow, and its spin splittings have had only one test against measurement (Sakano et al., arXiv:1205.3005)."}, "notes": ["The bands, and so the gap, were made self-consistent with spin–orbit coupling, with no atom moved.", "The crystal has an inversion, which with time reversal keeps every level twofold, so no band's spins are split.", "Coordinates of k are in the reciprocal axes of the conventional cell.", "The remaining notes are on the crystal's structure and ground state.", "The gap in r²SCAN is typically 20 to 30% too narrow, by our tests."], "values": {"r²SCAN_gap_without_the_coupling_eV": 3.26, "r²SCAN_gap_with_the_coupling_eV": 3.27, "valence_top_at": "near k = (0.71, 0.29, 0.25)", "conduction_bottom_at": "Γ", "valence_spin_splitting_meV": 0, "valence_spin_splitting_coefficient_α_eV_Å": 0, "conduction_spin_splitting_meV": 0, "conduction_spin_splitting_coefficient_α_eV_Å": 0}, "structure": {"cell": {"a": 11.834}, "sites": [["In", "24c", 0.125, 0, 0.25], ["Al", "16a", 0, 0, 0], ["Al", "24d", 0.375, 0, 0.25], ["O", "96h", 0.0287, 0.0521, 0.6499]], "relaxed_in": "r²SCAN", "starting_structure": "a calculated one from the Alexandria database"}, "ground_state": {"method": "r²SCAN", "program": "dft", "energy_above_hull_meV_per_atom": 48, "magnetic_order": "none"}, "notes_on_the_results": {"notes": ["Without the coupling, neither edge is a threefold level that lies clear of the other bands, so no split-off energy is given."]}, "run_times": {"this_property": ["r²SCAN+SOC single point with band energies (80 atoms, 3×3×3 k-mesh, with a search for the band edges over many further k-points): 45 s on 16 vCPUs (AMD EPYC)."]}}